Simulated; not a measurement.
{"formula": "Zn2AlO2N", "space_group": "Cmc2_1", "property": "elastic stiffness", "method": {"name": "r²SCAN, from the stresses under strains of about 1% with the atoms relaxed, at 0 K", "program": "dft", "known_error": "In our tests of r²SCAN on semiconductors and insulators without moments, the bulk modulus was typically 6% from the measured one (167 crystals), and the shear modulus 4%, mostly too high (57)."}, "notes": ["The constants are the independent ones, in Voigt's notation, with x along a and y in the plane of a and b.", "The first three moduli are a polycrystal's, as Hill's means of Reuss's and Voigt's bounds, and they give the sound speeds and the Debye temperature. The hydrostatic bulk modulus is a single crystal's, in the limit of zero pressure. The minimum conductivity is Cahill's estimate of what vibrations alone would carry in the same solid fully disordered, at high temperature, and isn't the crystal's.", "An elastically stable crystal can still have unstable vibrations.", "The remaining notes are on the crystal's structure and ground state.", "The gap of an oxide of Zn, Cd, In or tetravalent Sn in r²SCAN is often half the real one."], "structure": {"cell": {"a": 9.463, "b": 5.531, "c": 5.169}, "sites": [["Zn", "8b", 0.1594, 0.1751, 0], ["Al", "4a", 0, 0.3406, 0.4963], ["O", "8b", 0.1551, 0.1761, 0.6045], ["N", "4a", 0, 0.3548, 0.1405]], "relaxed_in": "r²SCAN", "starting_structure": "a calculated one from the Alexandria database"}, "values": {"bulk_modulus_GPa": 164, "shear_modulus_GPa": 66.1, "young_modulus_GPa": 175, "poisson_ratio": 0.32, "elastically_stable": true, "elastic_constants_GPa": {"C11": 264, "C12": 123, "C13": 101, "C22": 268, "C23": 101, "C33": 289, "C44": 60.0, "C55": 53.3, "C66": 58.3}, "density_g_per_cm3": 5.0, "hydrostatic_bulk_modulus_GPa": 164, "bulk_modulus_bounds_GPa": [164, 164], "shear_modulus_bounds_GPa": [64.8, 67.4], "universal_anisotropy_index": 0.2, "bulk_over_shear_modulus": 2.48, "young_moduli_along_x_y_z_GPa": [196, 198, 237], "linear_compressibilities_along_x_y_z_per_TPa": [2.07, 2.02, 2.03], "longitudinal_sound_speed_km_per_s": 7.09, "transverse_sound_speed_km_per_s": 3.63, "mean_sound_speed_km_per_s": 4.07, "debye_temperature_K": 541, "minimum_lattice_thermal_conductivity_W_per_m_K": 1.6}, "ground_state": {"method": "r²SCAN", "program": "dft", "energy_above_hull_meV_per_atom": 10, "magnetic_order": "none"}, "run_times": {"this_property": ["r²SCAN relaxation in a fixed cell for the elastic constants, 6 runs (12 atoms, 128 k-points): from 12 s (4 steps) to 15 s (5 steps) on 16 vCPUs (AMD EPYC), summing to 84 s."]}}